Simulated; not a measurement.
{"formula": "LuMnO3", "space_group": "P6_3cm", "property": "relaxed structure and ground state", "method": {"name": "optB88-vdW", "program": "VASP 6.6.1", "in_general": "The crystal is relaxed with density functional theory in VASP, a plane-wave PAW code, using optB88-vdW, a nonlocal van der Waals functional, with spin. DFT starts from a learned potential's guess (PET-MAD or PET-OMat) where that lies near the starting structure, and from the starting structure too where the guess goes far. A few collinear magnetic orders are tried wherever a moment survives, and the relaxation keeps the starting symmetry unless such an order lowers it. All this is at 0 K, for perfectly ordered crystals, without zero-point energy, spin–orbit coupling or a Hubbard U. VASP gives the energies, forces and stresses, and our own optimiser moves the atoms and the cell, with the stress corrected for the finite cutoff.", "caveats": ["This functional's exchange is a GGA's, which makes a magnetic insulator's gap far too narrow, or closes it. In our test rev-vdW-DF2 gave NiCl₂ 1.0 eV, where HSE06 gave 4.2."]}, "notes": ["This functional's exchange is a GGA's, which makes a magnetic insulator's gap far too narrow, or closes it. In our test rev-vdW-DF2 gave NiCl₂ 1.0 eV, where HSE06 gave 4.2."], "values": {"volume_Å3_per_atom": 12.0, "density_g_per_cm3": 7.69, "formation_energy_eV_per_atom": -2.923, "band_gap_eV": 0.61, "least_direct_gap_eV": 0.62, "magnetic_order": "ferrimagnetic", "net_spin_moment_μB_per_formula_unit": 1.33, "largest_atomic_spin_moment_μB": 3.04}, "structure": {"cell": {"a": 6.018, "c": 11.474}, "sites": [["Lu", "2a", 0, 0, 0], ["Lu", "4b", "1/3", "2/3", 0.0482], ["Mn", "6c", 0.3337, 0, 0.2777], ["O", "2a", 0, 0, 0.3023], ["O", "4b", "1/3", "2/3", 0.2568], ["O", "6c", 0.3028, 0, 0.1139], ["O", "6c", 0.3633, 0, 0.441]], "relaxed_in": "optB88-vdW", "starting_structure": "a measured one from the Crystallography Open Database", "before_relaxation": {"space_group": "P6_3cm", "cell": {"a": 6.038, "c": 11.361}, "sites": [["Lu", "2a", 0, 0, 0], ["Lu", "4b", "1/3", "2/3", 0.0436], ["Mn", "6c", 0.3355, 0, 0.2747], ["O", "2a", 0, 0, 0.3024], ["O", "4b", "1/3", "2/3", 0.2549], ["O", "6c", 0.307, 0, 0.1097], ["O", "6c", 0.3614, 0, 0.4377]]}}, "measured": ["Measured at 293 K: a = 6.038 Å and c = 11.361 Å (Acta Crystallographica E, 2001; COD 2200582). The relaxed volume is 0.3% larger. In the measured cell, the relaxed fractional coordinates put every atom within 0.04 Å of its measured place."], "notes_on_the_results": {"notes": ["Relaxed LuMnO₃: space group P6_3cm, 30 atoms in the primitive cell, 12.00 Å³ per atom, 7.69 g/cm³", "Neighbours: Lu1 and Lu2 have 7 O at 2.23 to 2.39 Å. Mn has 5 O at 1.88 to 2.03 Å [MnO₅ trigonal bipyramid]. O1 and O2 have 3 Mn at 2.02 to 2.03 Å and 1 Lu at 2.27 to 2.39 Å. O3 and O4 have 1 Mn at 1.88 to 1.89 Å and 3 Lu at 2.23 to 2.29 Å. The shortest Lu–Mn distance is 3.25 Å, Mn–Mn 3.47 Å and Lu–Lu 3.47 Å.", "Formation energy: −2.923 eV per atom, from hcp Lu (space group P6_3/mmc), antiferromagnetic γ-Mn (space group I4/mmm, not its usual form) and O₂ molecules.", "Magnetism: undecided, since the lowest states are too close to rank with confidence. One has opposed spins and no net moment, and the results here are for another, which is ferrimagnetic, with a net moment of 1.33 μB per formula unit (μ₀M = 0.259 T). Spins are opposed in 2/3 of the Mn–Mn pairs at 3.47 Å. The moments within atomic spheres, whose radii are about 0.4 of each atom's shortest bond and so grow with it, are Mn 3.04 and −2.92; O1 0.03; O4 0.03 and −0.03 μB.", "This is the lowest state found from 11 collinear starts. On the structure relaxed from parallel spins, rougher runs with fewer k-points give the states these energies in meV per Mn, by the share of Mn–Mn pairs that are opposed: 2/3 at 3.50 Å and 28% at 6.06 Å, −86; this order (2/3 at 3.50 Å and 2/9 at 6.06 Å), −86; 2/3 at 3.50 Å and half at 6.06 Å, −81; 4/9 at 3.50 Å and 72% at 6.06 Å, −55; parallel, 0. With each relaxed and with the full k-points, this state lies 93 meV per Mn below parallel spins. The list leaves out further states, from −45 up. In the list, the state at 0 is a metal.", "Band gap (optB88-vdW): 0.61 eV, indirect, from a point near k = (0.31, 0, 0) to Γ. Both edges belong to the majority spin. The least direct gap within one spin is 0.62 eV, at Γ. Here k is in the reciprocal axes of the conventional cell."], "on_the_method": {"caveats": ["Its ground state is ferrimagnetic by opposed spins, unequal in size or number, on sites that are all alike in the starting structure."]}}, "run_times": {"this_calculation": ["VASP, optB88-vdW single point, 22 runs (spin-polarised): from 3.2 min (30 atoms, 18 k-points, light settings) to 57 min (60 atoms, 54 k-points) on 32 vCPUs (AMD EPYC), summing to 5.3 h.", "The learned potential PET-OMat, finite-difference Hessian to precondition DFT's relaxation, 5 runs: from 12 s (30 atoms) to 15 s (60 atoms) on 4 vCPUs, summing to 69 s.", "VASP, optB88-vdW relaxation, 5 runs (spin-polarised): from 16 min (30 atoms, 32 k-points, 4 steps) to 74 min (60 atoms, 16 k-points, 4 steps) on 32 vCPUs (AMD EPYC), summing to 3.0 h.", "VASP, optB88-vdW single point with band energies (30 atoms, 108 k-points, bands at 134 k-points, spin-polarised): 68 min on 32 vCPUs (AMD EPYC).", "Together these used 301 vCPU-hours."]}}